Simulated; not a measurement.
{"material": "amorphous Al₀.₇Hf₀.₃O₁N₀.₄₃ on 4H-SiC", "family": "amorphous insulators on GaN and silicon carbide", "design": {"channel": "4H-SiC", "host": "Al", "guest": "Hf", "share": 0.3, "nitrogen": 0.3}, "what": "band alignment of amorphous Al₀.₇Hf₀.₃O₁N₀.₄₃ on 4H-SiC(0001)", "method": "The line-up is the mean of 10 stacks in r²SCAN, and the insulator's edges are the median of 6 vibrating cells in dielectric-dependent PBE0. All were quenched with the learned potential PET-MAD. The channel's edges are HSE06's, with spin–orbit coupling. The code is our DFT code, but for the channel's lattice and spin–orbit shift and the permittivity, which are VASP's. The interfaces are abrupt, with no interlayer. A stack has a gap if r²SCAN gives it over 0.3 eV at its one k-point. The others are averaged in, and the barriers are unsound if they are the majority. VASP is version 6.6.1, in our patched build r9 for the channel, and our patched build r10 for the permittivity. Stacks and cells of the glass are tested by their structures, with limits of our own, and those that fail are left out of the means. A stack fails if no chain of bonds leads through its insulator, if it holds a molecule of N₂, or if it partly crystallised. A cell of the glass fails for either of the last two reasons, and also counts as partly crystallised if neighbouring cations' bond-order vectors q₆ overlap by over 0.5 on average. One with a bond between two anions is also run in r²SCAN on 2×2×2 k-points, and fails unless it has a gap of at least 0.5 eV there. Any that fail several tests are counted under only one. The method's own check against measurements was made without these tests. In 1 of the 6 cells of the glass that count, the relaxation stopped with a force of over 0.1 eV/Å left. The largest is 0.15 eV/Å. PET-MAD gives forces in two ways, as the gradient of its energy and by a quicker direct prediction, which needn't agree with it. The glass alone was quenched with the gradient. The stacks, and the glasses in the method's own check against measurements, were quenched with the direct forces. On average, the middles of the stacks' films are 88% as dense as the glass. The optical permittivity is from r²SCAN in VASP.", "check_against_measurements": {"summary": "Barriers for holes were compared with 18 photoemission values from three groups, mostly of simple oxides on GaN. A change of insulator within one group's values was 0.63 eV off, against 1.03 eV for predicting no change, but among the metal oxides alone it was hardly better than predicting no change. Barriers for electrons failed the same check (1.6 eV off, no better than no change), and oxynitrides, the interface's own dipole and the other properties are unchecked.", "properties": {"barrier for holes": {"bar": "missed, with an error in a change of 0.63 eV, where 0.5 was allowed and predicting no change gives 1.03", "least_change_taken_as_resolved": "0.65 eV"}}, "failed": {"barrier for electrons": "an error in a change of 1.63 eV, against a bar of 0.50 and 1.60 for predicting no change"}}, "known_limit": "Against 12 measured cases on GaN and SiC, ten of this method's conduction edges were within about 0.8 eV, as often high as low. MgO's was about 3 eV too low, and that of an oxide of Al and Ti 1.5 eV too high. So a change in the barrier for electrons between insulators was no better than predicting none.", "caveats": ["By our own rule, a cell is partly crystallised if its cations' strongest Bragg peak is over half a perfect crystal's. Glassy ones have 0.15 to 0.4 of it, and some lie between.", "The hybrid's gaps of these glasses can miss those of real films by about 2 eV either way. Silica's is 9.9 eV against a measured 8.9 (Afanas'ev and Stesmans, 2000), and MgO's barriers on GaN are 2.3 eV for holes and 0.1 for electrons, against a measured 1.2 and 2.8 (Supardan and colleagues, 2019)."], "against_photoemission": "This very pair wasn't compared. In the check's Al₂Hf₂O₇ on 4H-SiC, the insulator's conduction edge over the channel's valence edge is 0.24 eV below one group's measured value, and the barrier for holes is 1.01 eV above one group's measured value. Nitrogen moves the valence edge, and this design may miss by another amount.", "percent_of_stacks_with_a_gap": 100.0, "channel_gap_ev": 3.137, "values": {"electron_barrier_ev": 0.355, "hole_barrier_ev": 1.65, "insulator_gap_ev": 5.142, "density_g_cm3": 5.503, "optical_permittivity": 3.869}, "standard_errors_of_sampling": {"electron_barrier_ev": 0.118, "hole_barrier_ev": 0.108, "insulator_gap_ev": 0.044, "density_g_cm3": 0.044, "optical_permittivity": 0.016}, "tests_of_the_structures": {"stacks": {"calculated": 10, "passed": 10}, "cells_of_the_glass": {"calculated": 6, "passed": 6}}, "definitions": "The barrier for holes is the channel's valence edge less the insulator's, and that for electrons is the insulator's conduction edge less the channel's. By our own rule, the glass's valence edge passes over one filled level for every 20 anions, which in oxides usually puts it 0.2 to 0.7 eV under the highest, and with nitrogen can put it further. Its conduction edge passes over up to as many empty levels that are spread over fewer than ten atoms.", "run_times": ["r²SCAN and HSE06 on the channel's crystal in our DFT code (8 atoms): 8 s on 16 vCPUs (Intel Xeon).", "melt and quench of the insulator on the channel with PET-MAD, 10 runs (293 atoms): 1,330 to 4,044 s each on 16 vCPUs (AMD EPYC).", "r²SCAN relaxation of the stack in our DFT code, 10 runs (389 atoms): 214 to 770 s each on 16 vCPUs (AMD EPYC, Intel Xeon).", "melt, quench and vibrations of the glass with PET-MAD, on its energy's gradient, 6 runs (122 atoms): 3,407 to 4,444 s each on 4 vCPUs (AMD EPYC).", "r²SCAN relaxation of the glass in our DFT code, 6 runs (122 atoms): 259 to 600 s each on 16 vCPUs (AMD EPYC, Intel Xeon).", "levels of the glass in our DFT code, once with HSE06 and twice with dielectric-dependent PBE0, 6 runs (122 atoms): 296 to 599 s each on 16 vCPUs (AMD EPYC, Intel Xeon)."]}